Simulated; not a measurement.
{"material": "amorphous Hf₈₈Mg₁₂ oxide", "nominal_atomic_percent": {"Hf": 30.56, "Mg": 4.17, "O": 65.28}, "how_its_cells_were_made": "The learned potential PET-MAD-S 1.6 cooled 6 melts of about 99 atoms (starting temperature 4300 to 4500 K) at 96 to 890 K/ps, with its pressure corrected to DFT's, to 45% of their starting temperature, and then to 300 K in a few ps. VASP, in r²SCAN+rVV10 without spin, then relaxed each glass's atoms and volume at 0 K. Springs kept the hot anions from pairing. So fast a quench leaves more disorder than a real glass has, and the composition may really crystallise or unmix.", "cell": "Number 5 of 6. One cell's values scatter about the glass's.", "atoms_in_the_cell": {"Hf": 30, "Mg": 4, "O": 64}, "structure": {"method": "A learned potential's quench, last relaxed in r²SCAN+rVV10 by our DFT code.", "cubic_cell_side_angstrom": 10.728, "positions_angstrom": {"Hf": [[3.68, 6.2, 9.44], [8.82, 7.79, 8.47], [4.77, 0.52, 0.19], [7.47, 0.77, 1.9], [3.37, 4.81, 5.81], [7.9, 4.02, 3.36], [9.37, 4.52, 6.5], [10.42, 10.08, 3.24], [0.72, 4.94, 8.91], [4.54, 2.56, 3.05], [0.93, 6.98, 6.68], [0.66, 7.45, 0.7], [5.55, 10.31, 4.67], [7.05, 0.29, 7.91], [5.47, 5.69, 2.9], [3.1, 8.14, 4.53], [9.92, 10.21, 10.53], [4.15, 1.4, 7.72], [10.53, 2.65, 1.97], [10.01, 6.34, 3.44], [9.04, 1.44, 5.59], [9.69, 2.2, 9.39], [4.3, 8.2, 1.2], [7.72, 8.16, 2.45], [0.79, 10.19, 7.05], [2.11, 2.68, 10.67], [8.65, 5.22, 0.16], [6.51, 4.18, 8.41], [2.65, 0.07, 2.68], [5.94, 6.84, 6.33]], "Mg": [[8.55, 8.92, 5.55], [2.51, 5.14, 2.43], [5.88, 3.82, 0.48], [1.53, 2.68, 6.96]], "O": [[8.92, 0.69, 3.62], [10.49, 2.77, 6.13], [8.4, 2.57, 2.12], [5.97, 3.79, 3.7], [7.66, 10.65, 5.99], [10.28, 8.35, 9.87], [2.26, 0.81, 7.16], [3.61, 1.81, 9.67], [6.04, 2.35, 7.91], [10.65, 0.22, 8.77], [7.87, 6.36, 9.5], [2.0, 8.72, 6.34], [1.63, 9.34, 3.73], [6.07, 10.02, 1.2], [4.21, 9.4, 3.25], [7.13, 4.91, 1.56], [7.49, 7.96, 6.89], [8.58, 1.6, 7.7], [0.99, 6.54, 2.51], [10.11, 6.21, 7.82], [0.97, 2.83, 8.92], [3.7, 1.01, 4.09], [2.45, 4.59, 10.02], [4.79, 8.4, 5.62], [10.26, 5.96, 5.37], [7.34, 5.2, 6.84], [0.45, 9.42, 1.35], [4.39, 4.41, 1.75], [5.37, 0.08, 9.09], [0.82, 1.05, 2.89], [9.53, 8.33, 3.88], [10.54, 0.0, 5.43], [1.48, 4.74, 6.91], [8.73, 9.79, 1.69], [8.24, 3.28, 5.2], [3.73, 6.86, 2.84], [10.64, 5.86, 10.5], [2.61, 7.16, 0.42], [6.19, 1.1, 3.51], [9.18, 6.92, 1.56], [9.9, 3.55, 0.23], [5.85, 1.98, 1.12], [5.1, 4.73, 9.66], [5.24, 0.22, 6.53], [9.94, 4.36, 3.06], [4.84, 7.65, 10.11], [3.22, 3.9, 4.05], [7.0, 9.0, 4.07], [3.33, 1.69, 1.52], [1.91, 6.72, 8.46], [7.53, 3.65, 9.97], [6.06, 7.32, 1.83], [8.52, 1.0, 10.66], [3.32, 9.96, 0.84], [5.04, 5.79, 4.91], [2.26, 6.42, 5.16], [3.57, 3.12, 6.84], [7.75, 6.14, 3.72], [10.18, 8.55, 6.94], [1.5, 3.61, 1.67], [9.55, 4.01, 8.41], [4.54, 5.97, 7.45], [0.41, 1.39, 0.31], [8.17, 9.67, 8.98]]}}, "density": {"method": "The volume that VASP's r²SCAN+rVV10 gave after the learned potential's quench.", "known_error": "It was 4% from the measured density (root mean square) in 45 oxide glasses and dense films.", "g_per_cm3": 8.71}, "thermal_conductivity": {"method": "Calculated by the harmonic theory of Allen and Feldman, in r²SCAN+rVV10 without spin, by our plane-wave PAW DFT code. That relaxed the cell's atoms again at its volume, to 0.003 eV/Å, and found its force constants by perturbation theory, at 500 eV and Γ. They were interpolated to 4×4×4 wavevectors, with the long-ranged forces of the Born charges. A mode's diffusivity sums its couplings to the others by the heat flux, and we gave that sum's delta function a Gaussian's standard deviation of 1.2 meV, which is four spacings of the lower half of the modes. The modes have Bose–Einstein statistics, and the structure is frozen at every temperature. Anharmonicity, the long free paths of sound waves, any electrons' heat and a film's interfaces are left out.", "known_error": "It usually reads low, and it failed its check on films. For about 55 bulk oxide glasses at room temperature, it gave a median 0.8 of the measured value, and 0.65 to 1.1 for eight in ten. About a quarter of those were measured as diffusivities, which we multiplied by our own heat capacities. For 19 oxide and nitride films the median was 0.8 too, but that range was 0.5 to 1.6, and it predicted the changes between one laboratory's films no better than assuming none. In–Zn and In–Ga–Zn oxides read 0.45 to 0.75, and no oxide of Hf or Zr could be checked. Other temperatures are nearly unchecked, and the cold values can be much lower still, as Si₃N₄'s was at 100 K.", "at_300_k_w_per_m_k": 0.781, "along_x_y_and_z_at_300_k_w_per_m_k": [0.774, 0.851, 0.718], "by_temperature_w_per_m_k": {"100 K": 0.382, "150 K": 0.528, "200 K": 0.64, "250 K": 0.722, "300 K": 0.781, "400 K": 0.855, "500 K": 0.895, "600 K": 0.92}}, "dielectric_response": {"method": "Perturbation theory in r²SCAN+rVV10 by our DFT code, on a shifted 2×2×2 mesh, with the ions' part from the harmonic modes at Γ. One soft mode can dominate that part in a cell.", "known_error": "These weren't themselves checked against measurements. In 356 oxide cells both constants were a median 2% above those of a method in VASP, whose static constant erred by about 25% against measured oxides. That one was 1.6 to 1.8 times too high for five of nine films with much La or Zr, and only 0.4 to 0.6 of the four highest measured constants, those of Nb₂O₅, SrTa₂O₆, LaLuO₃ and a bismuth borate.", "electronic_dielectric_constant": 4.13, "static_dielectric_constant": 18.9, "mean_born_charges_e": {"Hf": 4.91, "Mg": 2.15, "O": -2.44}}, "notes_on_the_results": {"remarks": ["2 of the 6 melts showed Bragg peaks at first, and ended amorphous only when cooled again, faster."]}, "run_times": ["r²SCAN+rVV10 relaxation, perturbation theory with a field and Allen–Feldman sums in our DFT code (98 atoms): 884 s on 16 vCPUs (AMD EPYC)."]}